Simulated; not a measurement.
{"formula": "Bi3Mn4O12(NO3)", "space_group": "P312", "property": "refractive index and optical absorption", "method": {"name": "r²SCAN+U+rVV10 by independent particles, moved to HSE06's gap, without excitons, local fields, phonons or spin–orbit coupling", "program": "dft", "known_error": "We have no test on magnets, and in our tests on 54 other crystals with direct gaps over 1.2 eV, it missed the refractive index measured below the gap by 3% on average."}, "notes": ["In a magnet one shift for all transitions is crude, and those within an ion's own shell, which colour many such crystals, are missing. Its magnetic order, with its orbitals, has less symmetry than the given structure, and so adds to any difference between polarisations. Domains, or warmth, would average that part out. Local fields would lower the index and the absorption most for light polarised perpendicular to its layers. In our tests on four layered semiconductors, that index less the one within the layers was 0.2 to 0.6 too high, so a large birefringence may be half the real one, and a small one many times too small or of the wrong sign. If p, d or f levels of Bi form a band edge, spin–orbit coupling mixes them, which can brighten a weak or forbidden transition, though not one that parity forbids, and can shrink the spread between polarisations.", "Spin–orbit coupling, which is left out, narrows the band gap by an estimated 0.12 eV, and may move the onsets by as much.", "The onsets share the error of HSE06's gap. In our tests on 44 magnetic insulators of 3d metals, HSE06 missed the measured gap, mostly an edge of absorption, by 0.7 eV on average, and was usually too wide.", "The remaining notes are on the crystal's structure and ground state.", "In our tests on oxides, the gap in r²SCAN with a U missed measured ones by 0.5 eV on average, and was about as often too wide as too narrow.", "With spin–orbit coupling a gap in r²SCAN+U+rVV10 is usually too narrow, so it needn't be nearer the real one than the gap without.", "r²SCAN+U+rVV10 can choose the wrong magnetic order, or give one to a crystal that really has none."], "caution": "Some of these results are doubtful; see the notes after them.", "structure": {"cell": {"a": 4.961, "c": 13.038}, "sites": [["Bi", "1a", 0, 0, 0], ["Bi", "2g", 0, 0, 0.3565], ["Mn", "2h", "1/3", "2/3", 0.1862], ["Mn", "2i", "2/3", "1/3", 0.1866], ["N", "1d", "1/3", "2/3", 0.5], ["O", "3k", 0.4792, 0.5208, 0.5], ["O", "6l", 0.0008, 0.3634, 0.7297], ["O", "6l", 0.3763, 0.0003, 0.1093]], "relaxed_in": "r²SCAN+U+rVV10 (U = 1.7 eV on Mn)", "starting_structure": "a calculated one from the Materials Project"}, "values": {"refractive_index_at_long_wavelengths": 2.4, "electronic_permittivity": 5.78, "refractive_index_at_589_nm": 2.57, "refractive_index_at_589_nm_by_polarisation": {"across c": 2.61, "along c": 2.48}, "birefringence_at_long_wavelengths": 0.137, "birefringence_at_589_nm": 0.152, "abbe_number": null, "onset_of_direct_absorption_at_1_per_μm_eV": 2.63, "onset_above_band_gap_eV": 0.26, "onset_of_direct_absorption_at_10_per_μm_eV": 3.04, "direct_absorption_at_589_nm_per_μm": 0, "efficiency_of_an_ideal_solar_cell_0.5_μm_thick_by_direct_absorption_percent": 9.7}, "ground_state": {"method": "r²SCAN+U+rVV10", "program": "dft", "energy_above_hull_meV_per_atom": 0, "magnetic_order": "antiferromagnetic"}, "notes_on_the_results": {"notes": ["Every transition is moved up by 0.79 eV, which makes the least direct gap 2.37 eV, as in HSE06. That is also its band gap.", "The transition across r²SCAN+U+rVV10's least direct gap is weak: its Kane energy 2|p|²/m is 0.02 eV, as a mean over polarisations (0.02 across c and 0.00 along c). The first transition at that point whose mean Kane energy is 1 eV or more lies 2.24 eV higher.", "Some polarisation reaches 1 per μm at 2.58 eV, and at 2.92 eV all of them do, a spread of 0.34 eV. By axis, it is first reached at 2.60 eV across c and 2.82 eV along c.", "Up to 9 eV, the mean ε₂, smoothed, has peaks of 2.1 at 3.1 eV, 8.2 at 5.2 eV and 6.3 at 7.4 eV.", "The mean index rises by 0.1884 from 656 to 486 nm, for an Abbe number of 8.3, which doesn't count, since the crystal absorbs at or near those wavelengths.", "Sunlight (AM1.5G) offers 7.9 mA/cm² above the band gap of 2.37 eV, of which a film 500 nm thick on a mirror, with no reflection at its front, absorbs 5.1. With only the radiative loss of a perfect absorber with that gap, a film's efficiency would be 9.7%.", "The order of its spins splits polarisations that the given structure makes alike, so the spread of the onsets is unsure, and the birefringence may owe something to that order.", "The remaining notes are on the crystal's structure and ground state.", "The crystal's relaxation began in space group P3 with 23 atoms in the primitive cell, and ended within 0.03 Å of the higher symmetry of space group P312.", "The ground state's band edges weren't searched for again with spin–orbit coupling, so its gap with that may be too wide."]}, "run_times": {"this_property": ["HSE06 single point with band energies (46 atoms, 20 k-points, bands at 1 k-point, spin-polarised): 2.0 min on 32 vCPUs (AMD EPYC).", "r²SCAN+U+rVV10 single point with independent-particle optics (46 atoms, 128 k-points, 165 empty bands, spin-polarised): 1.9 h on 32 vCPUs (AMD EPYC).", "r²SCAN+U+rVV10 single point with independent-particle optics (46 atoms, 128 k-points, 1 k-point for the optics, 103 empty bands, spin-polarised): 17 min on 16 vCPUs (AMD EPYC).", "Together these used 66 vCPU-hours."]}}